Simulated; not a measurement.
{"formula": "Ba2CeZrS6", "space_group": "P2_1/c", "property": "effective masses", "method": {"name": "r²SCAN+rVV10 without spin–orbit coupling or phonons, as the bare bands' conductivity masses, averaged over each edge's carriers at 300 K", "program": "The DFT code and BoltzTraP2 26.3.1"}, "notes": ["A carrier's mass is the harmonic mean over directions.", "The distance to the next band is the least at one k-point, among the states within 0.1 eV of the edge.", "A density-of-states mass gives the effective density of states at 300 K, and can lie under the conductivity mass where a band isn't parabolic.", "Spin–orbit coupling splits a degenerate valence top, and can make the holes' density-of-states mass lighter.", "Values are capped at 50 mₑ. A heavier mass is only rough, and the interpolation's noise can make it far too light.", "Coordinates of k are in the reciprocal axes of the conventional cell.", "The remaining notes are on the crystal's structure and ground state.", "r²SCAN leaves the 4f electron of trivalent Ce at the Fermi level, which can make an insulator a metal. A partly filled 4f shell has several states in r²SCAN, and a calculation can end in one that is up to 0.1 eV per atom above the lowest.", "The gap in r²SCAN+rVV10 is typically 20 to 30% too narrow, by our tests."], "caution": "Some of these results are doubtful; see the notes after them.", "values": {"electron_mass_mₑ": "over 50", "electron_masses_by_direction_mₑ": {"at 17° from c": "over 50", "across that direction": "over 50"}, "electron_density_of_states_mass_mₑ": 35, "effective_density_of_conduction_states_at_300_K_per_cm3": 5.3e+21, "conduction_bottom_at": "zone-boundary point k = (0.5, 0, 0)", "distance_to_the_next_conduction_band_eV": 0.0, "hole_mass_mₑ": 2.8, "hole_masses_by_direction_mₑ": {"at 4° from the normal to the ab plane": 2.3, "at 4° from a": 3.0, "along b": 3.4}, "hole_density_of_states_mass_mₑ": 7.1, "effective_density_of_valence_states_at_300_K_per_cm3": 4.7e+20, "valence_top_at": "zone-boundary point k = (0.5, 0.5, −0.5)", "distance_to_the_next_valence_band_eV": 0.0}, "structure": {"cell": {"a": 7.111, "b": 7.325, "c": 12.414, "beta": 124.71}, "sites": [["Ba", "4e", 0.265, 0.0582, 0.7504], ["Ce", "2a", 0, 0, 0], ["Zr", "2d", 0.5, 0, 0.5], ["S", "4e", 0.18, 0.0128, 0.2569], ["S", "4e", 0.2506, 0.6981, 0.0402], ["S", "4e", 0.344, 0.2112, 0.0404]], "relaxed_in": "r²SCAN+rVV10", "starting_structure": "a calculated one from the Alexandria database"}, "ground_state": {"method": "r²SCAN+rVV10", "program": "dft", "energy_above_hull_meV_per_atom": 10, "magnetic_order": "none"}, "notes_on_the_results": {"notes": ["Electrons, whose edge lies at the zone-boundary point k = (0.5, 0, 0): 360 mₑ at 17° from c and 320 across that direction, with a harmonic mean of 330. Their density-of-states mass, with all bands and valleys, is 35.5 mₑ. Two bands meet at the edge, to within 5 meV.", "Two bands meet at the valence top, to within 5 meV.", "The conduction band may be cerium's 4f, which r²SCAN misplaces.", "The remaining notes are on the crystal's structure and ground state.", "Its Ce comes out tetravalent, with no moment, which is doubtful in a compound without N, O, F or Cl: in our tests Ce was trivalent in all 30 such compounds that had a gap and a measured structure, though most of their formulas ask for that. So the real crystal, if it exists, may have moments on Ce, and then a narrower gap or none, whatever the method's usual error."], "on_the_method": {"known_error": "We have no test on bands as narrow as its electrons', whose masses depend strongly on the functional, and whose real carriers often hop as small polarons."}}, "run_times": {"this_property": ["r²SCAN+rVV10 single point with band energies, 6 runs (20 atoms, 24 k-points): from 6 s (bands at 33 k-points) to 79 s (bands at 267 k-points) on 16 vCPUs, summing to 3.5 min.", "r²SCAN+rVV10 single point with band energies (20 atoms, 24 k-points, bands at 1 k-point): 20 s on 4 vCPUs (Intel Xeon).", "BoltzTraP2, band interpolation and Boltzmann transport (20 atoms, 24 bands, 630 irreducible k-points): 37 s on 4 vCPUs (AMD EPYC).", "Together these used 60 vCPU-minutes."]}}